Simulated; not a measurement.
{"formula": "Fe7Ni5P4", "space_group": "P1", "property": "relaxed structure and formation energy", "method": {"name": "r²SCAN", "program": "dft", "known_error": "On magnetic metals in our tests, it missed measured formation enthalpies by 0.08 eV per atom and volumes by 2% on average. Its competing phases and elements may have used any of our builds. Put on one zero, their energies agreed within 0.13 meV per atom in nine of ten, but about one magnetic run in fifty ended in another state."}, "notes": ["A learned potential took the relaxation's first steps, and DFT finished it. No distortion of lower symmetry was looked for, except any that an order of spins or orbitals brings, so the crystal may be unstable against one.", "The hull is built from a list of measured and predicted phases of these elements, in the same method. Most of those were relaxed by a learned potential and then loosely by DFT, which in a few left the potential's cell as it was.", "In our tests the cohesive energies of 22 transition metals missed by 0.4 eV per atom on average, and a compound carries its elements' errors in proportion.", "The states at the Fermi level are averaged over about 0.1 eV.", "A label such as Fe1 counts that element's sites, in the structure's order.", "The formation energy is relative to ferromagnetic bcc Fe, ferromagnetic fcc Ni and black P (measured enthalpies usually start from red P or else from white P, which lies higher).", "Our list of phases has no other structure of this formula, so none was compared.", "The relaxed crystal is itself among the listed phases, one from the Materials Project.", "r²SCAN puts the magnetic metals Cr, Fe and Co too low in energy beside many of their compounds, so one that has been made can seem unstable, most of all where that element is among its competing phases. In our tests, the formation energies of CoSb, Co₂P, Zr₂Co, HfCo₂, FeGe, FeSi and Cr₃Si lay about 0.1 to 0.2 eV per atom above measured ones, but those of Pt's alloys with Cr or Fe (CrPt₃, FePt, FePt₃ and Fe₃Pt) lay about as far below.", "r²SCAN can give a metal moments that are too large, or that the real one lacks, and can choose the wrong order."], "values": {"formation_energy_eV_per_atom": -0.34, "energy_above_hull_meV_per_atom": 12, "cohesive_energy_eV_per_atom": 4.68, "band_gap_eV": 0.0, "states_at_fermi_level_per_eV_per_atom": 0.53, "unenhanced_sommerfeld_coefficient_mJ_per_K2_per_mol_of_atoms": 1.24, "density_g_per_cm3": 7.55, "volume_Å3_per_atom": 11.12, "magnetic_order": "ferromagnetic", "kind_of_order_is_decided_in_this_method": true, "net_moment_μB_per_formula_unit": 17.4, "dimensions_of_bonding": 3, "is_polar": true, "nearest_neighbours_Å": {"Ni–P": 2.18, "Fe–P": 2.29}, "neighbours": {"Fe1 and Fe4": "2 P at 2.30 to 2.38 Å, 7 Fe at 2.37 to 2.99 Å and 5 Ni at 2.49 to 2.83 Å", "Fe2": "4 P (3 at 2.30 and 1 at 2.33 Å), 4 Ni at 2.51 to 2.64 Å and 6 Fe at 2.61 to 2.96 Å", "Fe3": "2 P at 2.33 and 2.37 Å, 6 Fe (4 at 2.37 to 2.61 and 2 at 2.99 to 3.01 Å) and 6 Ni at 2.47 to 2.90 Å", "Fe5": "4 P (2 at 2.30, 1 at 2.31 and 1 at 2.37 Å), 4 Ni at 2.50 to 2.72 Å and 5 Fe at 2.51 to 2.93 Å", "Fe6": "4 P at 2.29 to 2.33 Å, 4 Fe at 2.51 to 2.85 Å and 4 Ni (2 at 2.53, 1 at 2.63 and 1 at 2.70 Å)", "Fe7": "2 P at 2.29 and 2.40 Å, 6 Fe at 2.40 to 3.01 Å and 6 Ni at 2.48 to 2.80 Å", "Ni1, Ni2 and Ni5": "3 P at 2.18 to 2.36 Å, 7 Fe at 2.47 to 2.83 Å and 3 Ni at 2.52 to 2.74 Å", "Ni3": "4 P at 2.28 to 2.32 Å, 3 Ni (2 at 2.52 and 1 at 2.64 Å) and 7 Fe at 2.58 to 3.00 Å", "Ni4": "3 P (1 at 2.20, 1 at 2.32 and 1 at 2.38 Å), 8 Fe at 2.50 to 2.82 Å and 2 Ni at 2.68 and 2.69 Å", "P1 and P2": "4 Ni at 2.20 to 2.38 Å and 5 Fe at 2.29 to 2.37 Å", "P3": "3 Ni (1 at 2.21, 1 at 2.32 and 1 at 2.33 Å) and 6 Fe at 2.30 to 2.38 Å", "P4": "5 Ni at 2.18 to 2.32 Å and 4 Fe (2 at 2.33, 1 at 2.37 and 1 at 2.40 Å)"}, "lowest_mixture_of_other_formulas": [{"formula": "Fe4Ni5P3", "space_group": "P1", "share_of_atoms": 0.75, "formation_energy_eV_per_atom": -0.381, "structure_is_from": "the Materials Project"}, {"formula": "Fe3P", "space_group": "I-4", "share_of_atoms": 0.25, "formation_energy_eV_per_atom": -0.264, "structure_is_from": "the Materials Project"}], "energy_above_that_mixture_meV_per_atom": 12}, "structure": {"cell": {"a": 4.41, "b": 6.717, "c": 6.711, "alpha": 83.18, "beta": 71.1, "gamma": 71.04}, "sites": [["Fe", "1a", 0, 0, 0], ["Fe", "1a", 0.0392, 0.8594, 0.6436], ["Fe", "1a", 0.3726, 0.1514, 0.2194], ["Fe", "1a", 0.5129, 0.2207, 0.851], ["Fe", "1a", 0.6139, 0.5873, 0.7053], ["Fe", "1a", 0.6822, 0.7923, 0.3651], ["Fe", "1a", 0.7786, 0.372, 0.062], ["Ni", "1a", 0.0843, 0.2415, 0.6435], ["Ni", "1a", 0.1861, 0.5754, 0.0868], ["Ni", "1a", 0.3259, 0.5183, 0.4287], ["Ni", "1a", 0.6249, 0.7957, 0.9864], ["Ni", "1a", 0.7566, 0.1374, 0.422], ["P", "1a", 0.1012, 0.528, 0.7913], ["P", "1a", 0.1976, 0.8452, 0.278], ["P", "1a", 0.4712, 0.9502, 0.6911], ["P", "1a", 0.8959, 0.4271, 0.3724]], "relaxed_in": "r²SCAN", "before_relaxation": {"source": "a calculated one from the Materials Project", "space_group": "P1", "cell": {"a": 4.392, "b": 6.703, "c": 6.718, "alpha": 84.18, "beta": 71.41, "gamma": 71.61}, "sites": [["Fe", "1a", 0, 0, 0], ["Fe", "1a", 0.037, 0.8537, 0.6382], ["Fe", "1a", 0.3565, 0.1532, 0.2157], ["Fe", "1a", 0.5045, 0.2153, 0.8466], ["Fe", "1a", 0.608, 0.5804, 0.7013], ["Fe", "1a", 0.6702, 0.7908, 0.3627], ["Fe", "1a", 0.7838, 0.3684, 0.0579], ["Ni", "1a", 0.0805, 0.2342, 0.6407], ["Ni", "1a", 0.1875, 0.5751, 0.0821], ["Ni", "1a", 0.319, 0.5165, 0.4258], ["Ni", "1a", 0.6238, 0.7947, 0.986], ["Ni", "1a", 0.7412, 0.1393, 0.4217], ["P", "1a", 0.0973, 0.5251, 0.7879], ["P", "1a", 0.1858, 0.8499, 0.2782], ["P", "1a", 0.4664, 0.9391, 0.6904], ["P", "1a", 0.8869, 0.4297, 0.3686]]}}, "notes_on_the_results": {"notes": ["Through its 2 to 4 P, each Fe shares edges with 0 to 4 Fe and 1 to 4 Ni, and corners with 7 to 10 Fe (Fe–P–Fe 68 to 147°) and 5 to 8 Ni. Through its 3 to 4 P, each Ni shares edges with 2 to 5 Fe and 0 to 2 Ni, and corners with 8 to 11 Fe and 7 to 10 Ni (Ni–P–Ni 72 to 145°)."]}, "run_times": {"relaxation_and_ground_state": ["The learned potential PET-OMat, first guess at the structure, which DFT may not use (16 atoms): 7 s on 4 vCPUs (AMD EPYC).", "r²SCAN single point, 63 runs: from 18 s (16 atoms, 60 k-points, spin-polarised) to 5.6 min (32 atoms, 320 k-points, spin-polarised) on 16 vCPUs (Intel Xeon), summing to 93 min.", "r²SCAN relaxation, 8 runs (spin-polarised): from 2.5 min (16 atoms, 256 k-points, 5 steps) to 5.5 min (32 atoms, 128 k-points, 6 steps) on 16 vCPUs (Intel Xeon), summing to 30 min.", "r²SCAN single point with band energies, 3 runs (16 atoms, 640 k-points, spin-polarised): from 3.2 min (bands at 241 k-points) to 3.9 min (bands at 242 k-points) on 16 vCPUs (Intel Xeon), summing to 10 min.", "Together these used 36 vCPU-hours."]}}